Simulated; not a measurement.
{"material": "amorphous SiO₂/largely crystalline HfO₂ with an oxide layer of 75% Lu and 25% Al", "family": "dipole layers between amorphous silica and largely crystalline hafnia", "design": {"dopant": "Al", "codopant": "Lu", "share": 75}, "added_cations_1e14_per_cm2": {"Al": 1.81, "Lu": 5.44}, "method": "Learned potentials made this structure. NEP89 quenched the two films, and PET-MAD relaxed them, and then, with every mass set to 25 u, melted the middle of the stack at 5000 K, held it at 3200 K for 4.5 ps, cooled it to 1400 K in 9 ps and then to 100 K, and relaxed it. r²SCAN at 500 eV (PAW, Γ point, dipole correction) then relaxed it for up to 12 steps, towards 0.12 eV/Å. Atoms tagged 0 stayed where the potentials put them, and those tagged 2 moved as one body. The undoped stacks' and crystalline oxides' values were calculated beforehand in the DFT code, with the same PAW files. A threshold shift is the vacuum step of a blank, which is the same stack with a layer of HfO₂, less this stack's.", "check_against_measurements": "This method missed its check: for six elements, differences between mean shifts were 0.32 V off, where 0.25 was allowed and predicting no change gives 0.44. That supports a large change's direction, and not its size. The other quantities are unchecked. Measured with Al alone, in other stacks: +40 mV for each 10¹⁴/cm² (Suarez-Segovia et al., IEEE Electron Device Letters), and +0.12 V for 0.56 nm of its oxide (Zheng et al., IEEE Transactions on Electron Devices, 2022). No measured shift was compared for Lu.", "limits": "There is no silicon channel, gate metal or fixed charge, and the layer was put at the interface by hand. The potentials have no explicit long-range electrostatics. PET-MAD's energies favour large dipoles more than r²SCAN's do, so it probably exaggerates differences between layers. The slab's free faces can set its gap. The melt's height is fixed by an assumed volume for each oxide, which the added thickness mostly repeats.", "note": "This is one small glass. Its step scatters from glass to glass by 0.6 to 1.2 V, depending on the layer, so only the mean of many is a prediction. A state's shares are as the DFT code divides it among the atoms, and another division would give other shares.", "zero_of_the_shifts": "The blank only adds HfO₂ to HfO₂, which should shift nothing, yet its vacuum step lies 0.26 ± 0.05 V from that of the stack with no layer, for an unknown cause. So the zero of these shifts is unsure by about that much, and those from the blank were mostly more negative than the measured ones. This layer's mean shift is negative from the blank and positive from the stack with no layer, so the calculation doesn't show which way it moves a threshold.", "threshold_shift_of_all_cells_V": {"mean": -0.116, "standard_error": 0.075, "cells": 128, "mean_from_the_stack_with_no_layer": 0.149}, "r2SCAN": {"vacuum_step_hafnia_less_silica_eV": -1.024, "slab_gap_eV": 4.358, "highest_filled_state_shares": {"Si": 0.0, "O": 0.9, "Hf": 0.03, "Al": 0.01, "Lu": 0.05}, "lowest_empty_state_shares": {"Si": 0.01, "O": 0.4, "Hf": 0.58, "Al": 0.0, "Lu": 0.01}, "threshold_shift_V": -0.381, "largest_force_left_eV_per_angstrom": 0.216, "dopants": {"Al": {"effective_coordination_number": 4.42, "oxygen_bond_angstrom": 1.815, "share_of_its_oxygens_on_Si": 0.44, "share_of_its_oxygens_on_Hf": 0.56}, "Lu": {"effective_coordination_number": 5.62, "oxygen_bond_angstrom": 2.225, "share_of_its_oxygens_on_Si": 0.48, "share_of_its_oxygens_on_Hf": 0.59}}, "Si_O_Si_bridges": 40, "oxygens_on_one_Si": 16, "O_O_bonds": 0}, "structure_from_the_learned_potentials": {"cell_angstrom": [10.5, 10.5, 29.0], "elements": "Si O Si O O Si Si O Si O O O O Si O Si O O O O Si O Si O O Si Si Si O O O O Si O O Si O O O Si O O O Si O Si O O O O O O O Si Si O O O O O O O Si Si Si O Si O O Si O O O Hf O O O Hf Hf O Hf O O O O O O O O O O Hf O O O Hf O O O Hf O O O O O Hf O O O Hf O Hf O Hf Hf O Hf O O O O O Hf Hf O Hf Hf O O O Hf O Hf Hf O O Hf O O O Hf O Hf Hf O Al Lu O Lu O O Al O Lu Lu O Lu O O O Lu O O O", "tags": "00001100011011111111101000011110101011010100110101001100111000000000110012211121221212212221111111212211222122122122121112221111221221122122211111111111111111111111", "positions_angstrom": [[4.75, 7.036, 8.751], [2.42, 5.132, 6.005], [0.911, 1.338, 6.27], [9.968, 1.146, 5.501], [8.107, 9.649, 11.152], [7.521, 5.812, 9.452], [4.015, 5.354, 6.383], [6.361, 6.863, 8.961], [9.177, 10.267, 5.934], [10.214, 8.525, 9.766], [5.66, 0.694, 11.86], [8.077, 5.046, 8.104], [1.848, 3.674, 12.748], [4.194, 0.558, 11.074], [7.077, 4.748, 10.699], [9.731, 9.722, 10.718], [2.951, 4.275, 10.418], [8.641, 6.616, 10.241], [4.529, 0.756, 9.496], [2.182, 8.556, 9.703], [1.619, 4.644, 9.542], [4.184, 5.686, 7.992], [3.088, 8.166, 11.007], [8.884, 2.545, 8.216], [4.571, 6.675, 5.595], [6.017, 2.934, 6.358], [1.333, 4.062, 6.599], [7.257, 0.513, 11.351], [2.479, 7.471, 12.3], [7.355, 1.304, 15.83], [3.69, 9.607, 11.465], [9.097, 10.41, 7.574], [0.405, 4.253, 12.184], [2.568, 8.235, 5.614], [3.165, 1.731, 11.481], [8.727, 3.839, 7.243], [9.807, 0.677, 9.978], [7.033, 1.291, 9.894], [7.56, 3.459, 6.153], [3.914, 5.744, 16.019], [10.188, 4.301, 6.605], [7.921, 1.521, 12.401], [1.618, 2.688, 5.764], [0.97, 7.788, 8.967], [1.244, 6.201, 9.198], [0.419, 10.358, 13.577], [4.386, 8.223, 7.691], [4.069, 1.623, 16.386], [6.209, 0.022, 7.61], [9.416, 3.691, 12.597], [0.701, 8.116, 7.432], [10.209, 9.089, 5.414], [0.436, 4.098, 10.527], [3.142, 3.359, 11.764], [6.171, 10.5, 5.98], [0.667, 1.459, 7.87], [9.541, 10.28, 14.488], [3.052, 4.402, 16.417], [4.219, 7.244, 10.262], [5.818, 1.536, 5.518], [7.659, 10.104, 5.404], [1.819, 3.884, 8.12], [4.148, 8.184, 6.068], [5.887, 1.155, 8.72], [1.2, 8.951, 6.128], [4.926, 4.071, 5.965], [9.696, 1.158, 8.46], [5.078, 9.391, 5.479], [0.22, 5.816, 12.589], [6.885, 4.881, 14.919], [1.77, 10.483, 6.14], [5.759, 2.565, 7.929], [6.74, 3.43, 14.125], [4.323, 2.527, 23.172], [0.323, 9.531, 21.583], [9.495, 0.778, 19.721], [9.702, 5.465, 17.671], [2.778, 7.745, 18.366], [6.989, 7.777, 22.069], [1.272, 0.745, 16.347], [4.326, 6.026, 23.171], [3.18, 0.778, 23.594], [6.63, 0.843, 19.9], [5.622, 7.776, 23.541], [1.728, 2.727, 17.93], [0.325, 6.029, 21.583], [5.574, 9.53, 21.585], [9.473, 7.666, 19.426], [0.37, 4.277, 23.538], [8.099, 2.527, 21.78], [8.102, 6.028, 21.778], [8.085, 4.266, 18.317], [6.689, 7.82, 19.928], [0.128, 9.857, 12.046], [4.147, 1.02, 19.297], [0.193, 5.945, 19.478], [8.766, 7.504, 16.304], [1.499, 0.656, 19.659], [8.43, 4.277, 23.591], [7.946, 7.929, 18.097], [5.571, 2.528, 21.585], [3.182, 7.778, 23.593], [0.71, 1.451, 13.747], [1.767, 5.962, 18.144], [0.32, 2.526, 21.581], [9.575, 2.526, 23.168], [3.179, 4.278, 23.596], [6.414, 2.756, 17.869], [5.621, 4.276, 23.541], [9.578, 9.526, 23.172], [4.167, 4.282, 19.123], [9.574, 6.026, 23.168], [0.373, 0.778, 23.54], [5.28, 2.586, 19.571], [1.738, 4.278, 22.067], [2.852, 9.528, 21.781], [2.608, 0.605, 17.798], [5.574, 6.027, 21.584], [3.845, 9.46, 17.92], [1.469, 7.783, 19.981], [6.679, 4.289, 19.942], [8.432, 0.779, 23.596], [4.325, 9.528, 23.17], [6.988, 0.777, 22.07], [0.567, 6.964, 15.11], [0.056, 9.541, 19.444], [5.45, 6.087, 19.411], [9.202, 2.6, 17.933], [2.849, 2.528, 21.783], [2.852, 6.026, 21.781], [5.298, 9.605, 19.422], [5.622, 0.779, 23.542], [1.738, 0.777, 22.066], [9.655, 5.688, 15.68], [4.278, 6.504, 17.451], [8.1, 9.528, 21.787], [1.74, 7.777, 22.067], [7.786, 4.43, 16.183], [8.431, 7.775, 23.595], [0.372, 7.779, 23.539], [6.987, 4.277, 22.067], [7.831, 5.911, 14.121], [5.816, 2.425, 15.984], [0.134, 2.494, 19.413], [9.456, 4.279, 19.839], [1.92, 7.459, 13.979], [10.424, 9.015, 16.02], [4.542, 3.663, 12.447], [8.686, 5.799, 12.105], [9.254, 9.635, 17.782], [1.509, 4.236, 19.933], [2.54, 4.31, 18.294], [6.972, 6.078, 18.098], [1.638, 2.65, 15.535], [7.963, 0.824, 18.091], [6.638, 9.486, 17.953], [9.036, 2.049, 14.263], [1.323, 9.116, 17.804], [1.413, 9.22, 14.223], [10.333, 3.745, 15.274], [6.473, 3.181, 11.955], [4.206, 7.719, 19.764], [5.36, 5.114, 15.427], [3.233, 6.753, 14.981]]}, "structure_after_r2SCAN": {"cell_angstrom": [10.5, 10.5, 29.0], "elements": "Si O Si O O Si Si O Si O O O O Si O Si O O O O Si O Si O O Si Si Si O O O O Si O O Si O O O Si O O O Si O Si O O O O O O O Si Si O O O O O O O Si Si Si O Si O O Si O O O Hf O O O Hf Hf O Hf O O O O O O O O O O Hf O O O Hf O O O Hf O O O O O Hf O O O Hf O Hf O Hf Hf O Hf O O O O O Hf Hf O Hf Hf O O O Hf O Hf Hf O O Hf O O O Hf O Hf Hf O Al Lu O Lu O O Al O Lu Lu O Lu O O O Lu O O O", "tags": "00001100011011111111101000011110101011010100110101001100111000000000110012211121221212212221111111212211222122122122121112221111221221122122211111111111111111111111", "positions_angstrom": [[4.75, 7.036, 8.751], [2.42, 5.132, 6.005], [0.911, 1.338, 6.27], [9.968, 1.146, 5.501], [8.129, 9.569, 11.068], [7.559, 5.871, 9.384], [4.015, 5.354, 6.383], [6.361, 6.863, 8.961], [9.177, 10.267, 5.934], [10.212, 8.537, 9.681], [5.696, 0.471, 11.845], [8.077, 5.046, 8.104], [2.088, 3.73, 12.769], [4.225, 0.493, 11.081], [7.224, 4.771, 10.587], [9.736, 9.707, 10.646], [3.02, 4.196, 10.338], [8.718, 6.695, 10.074], [4.544, 0.718, 9.5], [2.198, 8.58, 9.632], [1.666, 4.669, 9.564], [4.184, 5.686, 7.992], [3.069, 8.159, 10.936], [8.884, 2.545, 8.216], [4.571, 6.675, 5.595], [6.017, 2.934, 6.358], [1.333, 4.062, 6.599], [7.266, 0.408, 11.333], [2.411, 7.353, 12.13], [7.51, 1.277, 15.475], [3.613, 9.584, 11.475], [9.097, 10.41, 7.574], [0.532, 4.195, 12.426], [2.568, 8.235, 5.614], [3.25, 1.705, 11.507], [8.727, 3.839, 7.243], [9.787, 0.694, 9.976], [7.018, 1.304, 9.916], [7.56, 3.459, 6.153], [4.209, 5.715, 15.685], [10.188, 4.301, 6.605], [7.984, 1.414, 12.33], [1.618, 2.688, 5.764], [0.97, 7.788, 8.967], [1.302, 6.212, 9.166], [0.656, 10.388, 13.319], [4.386, 8.223, 7.691], [4.169, 1.651, 15.86], [6.209, 0.022, 7.61], [9.512, 3.568, 12.481], [0.701, 8.116, 7.432], [10.209, 9.089, 5.414], [0.543, 4.372, 10.733], [3.299, 3.339, 11.693], [6.171, 10.5, 5.98], [0.667, 1.459, 7.87], [9.791, 10.324, 14.244], [3.267, 4.431, 16.044], [4.234, 7.256, 10.25], [5.818, 1.536, 5.518], [7.659, 10.104, 5.404], [1.819, 3.884, 8.12], [4.148, 8.184, 6.068], [5.887, 1.155, 8.72], [1.2, 8.951, 6.128], [4.926, 4.071, 5.965], [9.696, 1.158, 8.46], [5.078, 9.391, 5.479], [0.206, 5.706, 13.015], [7.1, 4.9, 14.529], [1.77, 10.483, 6.14], [5.759, 2.565, 7.929], [6.951, 3.375, 13.872], [4.544, 2.534, 22.716], [0.544, 9.537, 21.128], [9.723, 0.802, 19.271], [10.039, 5.443, 17.245], [3.03, 7.756, 17.974], [7.21, 7.784, 21.613], [1.432, 0.73, 15.987], [4.547, 6.032, 22.715], [3.401, 0.784, 23.138], [6.859, 0.848, 19.436], [5.843, 7.782, 23.085], [1.979, 2.712, 17.523], [0.546, 6.036, 21.127], [5.795, 9.536, 21.129], [9.706, 7.656, 18.95], [0.591, 4.283, 23.082], [8.32, 2.534, 21.324], [8.323, 6.034, 21.322], [8.358, 4.287, 17.825], [6.937, 7.83, 19.451], [0.252, 9.766, 11.874], [4.4, 1.058, 18.788], [0.441, 5.952, 19.036], [9.067, 7.467, 15.817], [1.731, 0.67, 19.275], [8.651, 4.284, 23.135], [8.191, 7.914, 17.605], [5.792, 2.535, 21.129], [3.403, 7.785, 23.137], [0.95, 1.467, 13.384], [2.064, 5.967, 17.776], [0.541, 2.533, 21.125], [9.796, 2.533, 22.712], [3.4, 4.284, 23.14], [6.616, 2.84, 17.378], [5.842, 4.283, 23.085], [9.799, 9.533, 22.716], [4.396, 4.285, 18.714], [9.795, 6.033, 22.713], [0.594, 0.785, 23.084], [5.529, 2.619, 19.112], [1.959, 4.284, 21.612], [3.073, 9.535, 21.325], [2.806, 0.587, 17.418], [5.795, 6.033, 21.128], [4.09, 9.459, 17.479], [1.689, 7.796, 19.549], [6.93, 4.302, 19.479], [8.653, 0.786, 23.14], [4.546, 9.534, 22.714], [7.209, 0.784, 21.614], [1.091, 7.082, 15.129], [0.265, 9.551, 19.042], [5.708, 6.091, 18.956], [9.424, 2.596, 17.434], [3.07, 2.535, 21.327], [3.073, 6.033, 21.325], [5.548, 9.606, 18.954], [5.843, 0.786, 23.087], [1.959, 0.783, 21.61], [10.124, 5.724, 15.259], [4.565, 6.505, 17.091], [8.321, 9.534, 21.332], [1.961, 7.784, 21.611], [8.219, 4.603, 15.652], [8.652, 7.781, 23.139], [0.593, 7.785, 23.084], [7.208, 4.284, 21.611], [7.616, 5.975, 13.502], [5.956, 2.408, 15.544], [0.349, 2.507, 18.958], [9.674, 4.272, 19.382], [2.261, 7.542, 13.858], [10.72, 9.062, 15.723], [4.757, 3.619, 12.247], [8.882, 5.742, 11.854], [9.464, 9.632, 17.38], [1.729, 4.225, 19.493], [2.774, 4.297, 17.899], [7.232, 6.073, 17.626], [1.991, 2.592, 15.127], [8.171, 0.82, 17.644], [6.865, 9.462, 17.475], [9.212, 2.014, 14.106], [1.587, 9.175, 17.464], [1.704, 9.29, 13.956], [10.717, 3.741, 14.86], [6.698, 3.142, 11.737], [4.449, 7.736, 19.354], [5.622, 4.953, 15.221], [3.672, 6.766, 14.609]]}, "run_times": ["melt and quench of 2 cells with the learned potential PET-MAD, 64 runs (164 atoms): 2,341 to 5,345 s each on 4 vCPUs (AMD EPYC, Intel Xeon).", "r²SCAN relaxation, 128 runs (164 atoms): 129 to 1,800 s each on 16 vCPUs (AMD EPYC, Intel Xeon).", "HSE06 single point, 4 runs (164 atoms): 453 to 1,175 s each on 16 vCPUs (AMD EPYC, Intel Xeon)."]}